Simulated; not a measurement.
{"formula": "Cs3KAg2As2", "space_group": "Pm", "property": "spin–orbit splittings at the band edges", "method": {"name": "r²SCAN with spin–orbit coupling", "program": "dft", "known_error": "In our tests on 11 semiconductors with no atom heavier than tellurium, r²SCAN's split-off energies were typically 5% under the measured ones (in Carrier and Wei, arXiv:cond-mat/0403409), while its gaps are usually too narrow, and its spin splittings have had only one test against measurement (Sakano et al., arXiv:1205.3005)."}, "notes": ["The bands, and so the gap, were made self-consistent with spin–orbit coupling, with no atom moved.", "Coordinates of k are in the reciprocal axes of the conventional cell.", "The remaining notes are on the crystal's structure and ground state.", "The gap in r²SCAN+rVV10 is typically 20 to 30% too narrow, by our tests."], "structure": {"cell": {"a": 6.524, "b": 6.23, "c": 7.017, "beta": 106.62}, "sites": [["Cs", "1a", 0, 0, 0], ["Cs", "1a", 0.3591, 0, 0.6707], ["Cs", "1b", 0.0927, 0.5, 0.3605], ["K", "1b", 0.7442, 0.5, 0.6817], ["Ag", "2c", 0.5479, 0.2476, 0.1888], ["As", "1a", 0.7886, 0, 0.4426], ["As", "1b", 0.3296, 0.5, 0.9254]], "relaxed_in": "r²SCAN+rVV10", "starting_structure": "a calculated one from the Open Quantum Materials Database"}, "values": {"r²SCAN_gap_without_the_coupling_eV": 1.28, "r²SCAN_gap_with_the_coupling_eV": 1.27, "valence_top_at": "near k = (0, 0.04, 0)", "conduction_bottom_at": "Γ", "valence_spin_splitting_meV": 9, "valence_spin_splitting_coefficient_α_eV_Å": 0.12, "conduction_spin_splitting_meV": 0, "conduction_spin_splitting_coefficient_α_eV_Å": 0.1}, "ground_state": {"method": "r²SCAN+rVV10", "program": "dft", "energy_above_hull_meV_per_atom": 14, "magnetic_order": "none"}, "notes_on_the_results": {"notes": ["Without the coupling, neither edge is a threefold level that lies clear of the other bands, so no split-off energy is given.", "Spins at the valence edge: the band's two branches lie 9.4 meV apart. The edge lies 0.042 Å⁻¹ from Γ, where time reversal makes them meet, and 3.6 meV higher than the band there. Near Γ they part by 2αk, with a linear coefficient α of 0.12 eV Å along [0 1 0], 0.07 roughly along [1 0 1], and next to nothing at right angles to both. The spins turn the opposite way to k as k goes round the point, in Dresselhaus's pattern. Their component along any one axis makes up at most 72% of their squared length, with each direction of k weighted by its splitting squared. Rashba's pattern makes up 13% of the spins' squared length, with the same weights.", "Spins at the conduction edge: the band's two branches lie within 1 meV of each other. Near Γ they part by 2αk, with a linear coefficient α of 0.10 eV Å along [0 1 0], under 0.05 along [1 0 1], and next to nothing at right angles to both. The spins mix Rashba's pattern with Dresselhaus's. Their component along any one axis makes up at most 83% of their squared length, with each direction of k weighted by its splitting squared. Rashba's pattern makes up 65% of the spins' squared length, with the same weights."]}, "run_times": {"this_property": ["r²SCAN single point, 2 runs (8 atoms): 10 s (36 k-points) and 33 s (150 k-points) on 4 vCPUs (Intel Xeon).", "r²SCAN single point with band energies (8 atoms, 36 k-points, bands at 99 k-points): 13 s on 16 vCPUs (Intel Xeon).", "r²SCAN single point with band energies (8 atoms, 36 k-points, bands at 20 k-points): 16 s on 4 vCPUs (Intel Xeon).", "r²SCAN+SOC single point with band energies (8 atoms, 36 k-points, with a search for the band edges over many further k-points): 72 s on 16 vCPUs (Intel Xeon).", "Together these used 27 vCPU-minutes."]}}